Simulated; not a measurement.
{"formula": "TaVMo2B4", "space_group": "Amm2", "property": "optical response and colour of a metal", "method": {"name": "r²SCAN", "program": "dft", "known_error": "In our tests on 21 metals, its reflectance near 633 nm missed the measured one by 4 percentage points in the median, but by 19 to 28 in copper, TiN and AuAl₂, and in an earlier test by 38 in VN."}, "notes": ["The spectrum is that of independent particles, without local fields or spin–orbit coupling. The free electrons' damping isn't calculated, but taken as 0.1 eV. The transitions between bands are smeared by 0.1 eV, and their lifetimes, which would smooth peaks and dips, are left out.", "A reflectance is a flat surface's at normal incidence, and the colour is that of its mirror reflection in daylight. They and ε are means over polarisations. The film is free-standing and has that mean ε, and the sunlight is AM1.5G. The sphere is far smaller than the wavelength, and a value for a range is a mean over photon energy.", "The lowest plasmon is taken as the first energy at which ε₁ rises through zero with an ε₂ under 2, or under 5 if that zero is sharp."], "structure": {"cell": {"a": 6.141, "b": 3.167, "c": 8.414}, "sites": [["Ta", "2a", 0, 0, 0], ["V", "2b", 0.5, 0, 0.0018], ["Mo", "4c", 0.2559, 0, 0.2919], ["B", "2a", 0, 0, 0.7075], ["B", "2b", 0.5, 0, 0.7022], ["B", "4c", 0.2571, 0, 0.5836]], "relaxed_in": "r²SCAN", "starting_structure": "a calculated one, made by putting other elements into a structure from the Materials Project or the Crystallography Open Database and relaxing it with the learned potential PET-OMat"}, "values": {"unscreened_plasma_energy_of_free_electrons_eV": 5.31, "least_unscreened_plasma_energy_over_polarisations_eV": 4.94, "polarisation_of_plasmon_and_onset": "along c", "lowest_plasmon_eV": null, "interband_onset_eV": null, "reflectance_percent": {"450 nm": 47, "550 nm": 51, "633 nm": 55, "650 nm": 55}, "permittivity_at_633_nm": {"ε1": -0.65, "ε2": 20}, "interband_ε2": {"0.5 eV": 56, "0.75 eV": 46, "1 eV": 32, "1.25 eV": 28, "1.5 eV": 27, "2 eV": 19, "3 eV": 14, "5 eV": 14}, "plasmonic_quality_−ε1/ε2_at_633_nm": 0.03, "colour_CIELAB": {"L*": 77, "a*": 1, "b*": 5, "C*": 5}, "sunlight_absorbed_by_an_opaque_piece_percent": 41, "daylight_through_a_10_nm_film_percent": 25, "width_of_hyperbolic_range_eV": 0.0, "absorption_of_a_small_sphere_in_water_um2_per_um3": {"400 to 700 nm": 14, "700 to 1350 nm": 5.1}, "mean_interband_ε2_from_800_to_2500_nm": 36}, "ground_state": {"method": "r²SCAN", "program": "dft", "energy_above_hull_meV_per_atom": 12, "magnetic_order": "none"}, "notes_on_the_results": {"notes": ["The free electrons' plasma energy is 5.31 eV (5.4 along a, 4.9 along b and 5.6 along c). The plasmon is given for light polarised along c, where the crystal conducts best. That polarisation's ε₁ first rises through zero at 1.77 eV, but with an ε₂ of 18 that is too damped to count as a plasmon. That polarisation has no plasmon up to 24 eV.", "Up to 8 eV, the mean ε₂ of the transitions between bands has a local peak of 17 at 4.3 eV. For light polarised along c, the ε₂ of the transitions between bands is already over 1 at 0.3 eV, the lowest energy that is looked at, so no onset is given.", "At 633 nm, by axis, ε is −4.9 + 21i along a, 1.3 + 21i along b and 1.6 + 18i along c. Depending on the polarisation, it reflects 59% along a, 54% along b and 51% along c, a contrast of 9 points by the unrounded values.", "The absorption of a small sphere of it in water has no strong, clear peak between 0.5 and 5 eV, but rises to 36 μm² per μm³ by 5 eV. The sphere's plasmon needs ε₁ near −3.5 and a small ε₂.", "From 1.67 eV to 2.65 eV, ε₁ is negative for one polarisation and positive for another, and that is the widest of several such stretches. But to count as hyperbolic it has to be larger in size than ε₂ in both, and no such range is 0.05 eV wide. Within that stretch it comes nearest at 2.24 eV, where ε is −4.5 + 16i along a, 5.2 + 18i along b and 3.5 + 18i along c."]}, "run_times": {"this_property": ["r²SCAN single point with independent-particle optics (8 atoms, 750 k-points, 84 bands, k·p interpolation between the k-points): 96 s on 4 vCPUs (AMD EPYC)."]}}